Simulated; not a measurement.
{"formula": "TlAgICl", "space_group": "P3m1", "property": "one free layer's structure and bands, and the energy to peel it off the crystal", "method": {"name": "r²SCAN+rVV10", "program": "dft", "known_error": "In our tests its exfoliation energies lay within the wide scatter of measurements for three crystals and 35% under the one measurement for a fourth, the gaps of 11 monolayers were on average a fifth narrower than tunnelling spectra give on a substrate (which itself narrows them), and the ionisation energies of three dichalcogenides were within 0.15 eV of the usual values on a substrate, so that with the narrow gaps their affinities came out 0.4 to 0.6 eV too large, while wide-gap BN's ionisation energy was 1.5 eV too small."}, "notes": ["Energies are for each Å² that the layer has in the crystal.", "A layer's two faces differ, and the crystal's layers all point one way, so the free layer's energy includes that of the field across it, which the crystal lacks.", "The layer is polar, so its ionisation energies and affinities are for its lower face and then its upper one, by the heights in its structure.", "The layer's values leave out spin–orbit coupling, which can narrow a gap by up to about 1 eV, and move its edges, where they have Tl or I states.", "The layer was relaxed with about 14 Å of vacuum between its images, keeping its symmetry, and wasn't tested for distortions or unstable vibrations. Its cell is converged to about 0.3% by its stress, with any steps made between relaxations in fixed cells.", "The space group and the ground state are the bulk crystal's, as are the sizes of the errors in the later notes, though their warnings about the method hold for the layer too.", "The remaining notes are on the crystal's structure and ground state.", "r²SCAN+rVV10 puts Cu's and Ag's filled d levels too high, so such a compound's gap is typically 1 to 2 eV too narrow, and can close.", "With spin–orbit coupling a gap in r²SCAN+rVV10 is usually too narrow, so it needn't be nearer the real one than the gap without."], "caution": "Some of these results are doubtful; see the notes after them.", "values": {"exfoliation_energy_meV_per_Å2": 40.0, "exfoliation_energy_meV_per_atom": 187, "exfoliation_energy_without_relaxing_the_layer_meV_per_Å2": 50.2, "layer_band_gap_eV": 1.57, "layer_gap_is_direct": true, "layer_valence_top_at": "Γ", "layer_conduction_bottom_at": "Γ", "layer_ionisation_energy_eV": [5.95, 3.1], "layer_electron_affinity_eV": [4.38, 1.53], "layer_step_in_vacuum_level_eV": 2.85, "layer_magnetic_order": "none", "layer_thickness_between_outermost_nuclei_Å": 4.08, "layer_strain_when_freed_percent": 3.1, "layer_spacing_in_the_crystal_Å": 7.33, "shortest_contact_between_layers_Å": 3.65}, "structure": {"free_layer": {"layer_group_in_its_standard_setting": "p3m1", "cell": {"a": 4.795, "b": 4.795, "gamma": 120.0}, "columns": ["element", "x", "y", "height_Å"], "atoms": [["Tl", 0.3333, 0.6667, 2.041], ["Ag", 0.0, 0.0, -1.733], ["I", 0.6667, 0.3333, -2.041], ["Cl", 0.0, 0.0, 1.127]], "relaxed_in": "r²SCAN+rVV10"}, "bulk_crystal": {"cell": {"a": 4.649, "c": 7.329}, "sites": [["Tl", "1a", 0, 0, 0], ["Ag", "1b", "1/3", "2/3", 0.4613], ["I", "1c", "2/3", "1/3", 0.3381], ["Cl", "1b", "1/3", "2/3", 0.8103]], "relaxed_in": "r²SCAN+rVV10", "starting_structure": "a calculated one from the Alexandria database"}}, "ground_state": {"method": "r²SCAN+rVV10", "program": "dft", "energy_above_hull_meV_per_atom": 62, "magnetic_order": "none"}, "notes_on_the_results": {"notes": ["Where the edges lie is less sure than the gap, since other valleys may come close.", "The layer's gap in HSE06 isn't given, since that is set up only for a layer with a gap of its own whose two faces' vacuum levels differ by under 0.5 eV.", "In the DFT code's r²SCAN+rVV10, with no dipole correction, the layer's gap is 1.58 eV with spin–orbit coupling and 1.91 eV without. Without the dipole correction, the field of the layer's images can move both these results, so neither can be set against the 1.57 eV that it has with that correction.", "The gap with spin–orbit coupling isn't given as a value, since its run lacks a dipole correction.", "The free layer's field may be why its gap is narrower than the crystal's. Its two edges would then lie towards opposite faces, and light might be only weakly absorbed between them. Neither was calculated.", "The shortest contact between the crystal's layers is Tl–I, which may be partly a chemical bond, unlike those in the van der Waals crystals of our tests."]}, "run_times": {"this_property": ["r²SCAN+rVV10 single point, 9 runs (4 atoms): from 4 s (100 k-points) to 23 s (25 k-points, spin-polarised, cell with vacuum) on 4 vCPUs, summing to 80 s.", "r²SCAN+rVV10 relaxation in a fixed cell, 4 runs (4 atoms, 25 k-points, cell with vacuum): from 8 s to 19 s (both of those: 6 steps) on 4 vCPUs, summing to 43 s.", "r²SCAN+rVV10 single point with band energies, 4 runs (4 atoms, 25 k-points, cell with vacuum): from 6 s (bands at 8 k-points) to 34 s (bands at 50 k-points) on 4 vCPUs, summing to 62 s.", "r²SCAN+rVV10+SOC single point with band energies, 2 runs (4 atoms, 36 k-points, cell with vacuum): 7 s (bands at 10 k-points) and 19 s (with a search for the band edges over many further k-points) on 16 vCPUs (Intel Xeon).", "Together these used 19 vCPU-minutes."]}}